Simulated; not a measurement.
{"material": "amorphous SiO₂/largely crystalline HfO₂ with an oxide layer of 75% Zr and 25% P", "family": "dipole layers between amorphous silica and largely crystalline hafnia", "design": {"dopant": "P", "codopant": "Zr", "share": 75}, "added_cations_1e14_per_cm2": {"P": 1.81, "Zr": 5.44}, "method": "Learned potentials made this structure. NEP89 quenched the two films, and PET-MAD relaxed them, and then, with every mass set to 25 u, melted the middle of the stack at 5000 K, held it at 3200 K for 4.5 ps, cooled it to 1400 K in 9 ps and then to 100 K, and relaxed it. r²SCAN at 500 eV (PAW, Γ point, dipole correction) then relaxed it for up to 12 steps, towards 0.12 eV/Å. Atoms tagged 0 stayed where the potentials put them, and those tagged 2 moved as one body. The undoped stacks' and crystalline oxides' values were calculated beforehand in the DFT code, with the same PAW files. A threshold shift is the vacuum step of a blank, which is the same stack with a layer of HfO₂, less this stack's. In trials with P alone, no chain of bonds joined the silica to the hafnia in 3 of 16 cells. The shift of such a cell is that of two separate faces with the oxide between them, and not of a bonded gate stack.", "check_against_measurements": "This method missed its check: for six elements, differences between mean shifts were 0.32 V off, where 0.25 was allowed and predicting no change gives 0.44. That supports a large change's direction, and not its size. The other quantities are unchecked. No measured shift was compared for P. No measured shift was compared for Zr.", "limits": "There is no silicon channel, gate metal or fixed charge, and the layer was put at the interface by hand. The potentials have no explicit long-range electrostatics. PET-MAD's energies favour large dipoles more than r²SCAN's do, so it probably exaggerates differences between layers. The slab's free faces can set its gap. The melt's height is fixed by an assumed volume for each oxide, which the added thickness mostly repeats.", "note": "This is one small glass. Its step scatters from glass to glass by 0.6 to 1.2 V, depending on the layer, so only the mean of many is a prediction. A state's shares are as the DFT code divides it among the atoms, and another division would give other shares.", "zero_of_the_shifts": "The blank only adds HfO₂ to HfO₂, which should shift nothing, yet its vacuum step lies 0.26 ± 0.05 V from that of the stack with no layer, for an unknown cause. So the zero of these shifts is unsure by about that much, and those from the blank were mostly more negative than the measured ones. This layer's mean shift is negative from the blank and positive from the stack with no layer, so the calculation doesn't show which way it moves a threshold.", "threshold_shift_of_all_cells_V": {"mean": -0.114, "standard_error": 0.075, "cells": 125, "mean_from_the_stack_with_no_layer": 0.138}, "r2SCAN": {"vacuum_step_hafnia_less_silica_eV": -0.252, "slab_gap_eV": 4.146, "highest_filled_state_shares": {"Si": 0.0, "O": 0.95, "Hf": 0.04, "P": 0.0, "Zr": 0.0}, "lowest_empty_state_shares": {"Si": 0.01, "O": 0.29, "Hf": 0.15, "P": 0.01, "Zr": 0.53}, "threshold_shift_V": -1.723, "largest_force_left_eV_per_angstrom": 0.075, "dopants": {"P": {"effective_coordination_number": 3.98, "oxygen_bond_angstrom": 1.539, "share_of_its_oxygens_on_Si": 0.0, "share_of_its_oxygens_on_Hf": 0.5}, "Zr": {"effective_coordination_number": 5.51, "oxygen_bond_angstrom": 2.085, "share_of_its_oxygens_on_Si": 0.17, "share_of_its_oxygens_on_Hf": 0.77}}, "Si_O_Si_bridges": 45, "oxygens_on_one_Si": 6, "O_O_bonds": 0}, "structure_from_the_learned_potentials": {"cell_angstrom": [10.5, 10.5, 30.0], "elements": "Si Si O O O Si O Si Si O O Si O O Si O O O O O O Si O O Si Si Si Si O O O Si O O O O Si O Si O O O O O Si O O O Si O O Si O Si O O Si O O O Si O Si O O O O O Si O Si O O O O Hf O Hf O Hf O O Hf O Hf Hf O O Hf O O O Hf O Hf O Hf O O O Hf O Hf O Hf Hf O Hf O O O O O O O O O O O O Hf O O O O Hf Hf O O Hf O O O Hf Hf Hf O Hf O O Hf O O O O O O P O O O O O Zr O Zr O P O O Zr O O Zr Zr O O O Zr", "tags": "0110110001000111101101101011110110011101111111001001001110100000110001002121111122221222211212122111112211122121112121212212121212222122211122111111111111111111111111111", "positions_angstrom": [[5.265, 9.789, 6.522], [7.565, 5.761, 9.575], [1.664, 6.225, 13.589], [4.364, 3.748, 6.927], [8.693, 5.342, 10.694], [2.964, 5.692, 14.372], [2.082, 4.79, 7.577], [4.171, 7.804, 8.535], [0.012, 1.104, 7.249], [3.981, 10.028, 12.148], [4.382, 6.175, 8.254], [0.307, 8.926, 6.257], [2.952, 1.602, 7.732], [9.977, 1.579, 13.568], [9.177, 8.582, 11.628], [8.355, 3.615, 13.351], [6.556, 6.698, 10.451], [5.263, 8.869, 7.899], [10.384, 3.597, 11.734], [9.331, 10.167, 11.885], [6.665, 4.502, 9.047], [3.877, 8.511, 11.618], [1.809, 2.946, 9.453], [0.81, 10.486, 6.36], [8.874, 0.393, 13.266], [8.231, 9.89, 6.494], [1.178, 6.975, 12.251], [6.529, 7.077, 12.036], [3.542, 4.506, 13.396], [2.019, 1.105, 13.133], [0.596, 0.721, 8.747], [7.154, 2.705, 12.656], [0.413, 3.666, 14.44], [3.448, 6.298, 5.886], [4.139, 8.991, 5.596], [6.706, 5.864, 13.066], [3.069, 0.861, 11.949], [6.991, 2.758, 11.034], [2.056, 1.378, 9.065], [2.389, 7.96, 11.894], [9.358, 8.24, 10.074], [5.481, 2.34, 17.014], [7.739, 8.149, 12.227], [5.839, 3.314, 13.368], [10.223, 4.808, 10.636], [4.004, 2.163, 12.018], [1.498, 8.148, 5.466], [10.365, 4.466, 9.054], [9.937, 3.19, 13.239], [6.758, 9.815, 5.835], [2.825, 8.132, 7.677], [5.912, 3.42, 9.981], [8.307, 6.558, 8.346], [2.994, 7.885, 6.069], [4.096, 8.215, 10.064], [2.597, 0.653, 10.392], [4.507, 3.613, 12.462], [8.932, 0.849, 6.886], [10.296, 7.788, 12.514], [9.318, 9.075, 5.568], [3.603, 5.219, 7.147], [0.397, 2.699, 7.138], [4.455, 2.186, 7.533], [5.073, 0.924, 6.696], [4.889, 4.233, 10.992], [0.834, 5.918, 11.066], [5.297, 2.321, 8.932], [10.45, 8.149, 7.676], [1.056, 3.74, 8.247], [5.101, 7.789, 12.418], [9.045, 8.014, 8.505], [8.076, 9.159, 7.927], [2.093, 5.575, 24.474], [3.552, 1.721, 15.508], [9.089, 5.574, 24.471], [9.105, 8.441, 19.174], [5.428, 1.699, 20.259], [3.753, 5.663, 20.393], [0.661, 8.224, 15.152], [7.364, 0.607, 20.398], [9.082, 2.765, 24.53], [2.088, 0.324, 24.48], [0.34, 1.616, 24.108], [0.344, 0.362, 22.525], [0.113, 4.506, 16.455], [9.096, 9.454, 23.011], [9.094, 0.326, 24.482], [0.339, 3.089, 22.722], [3.841, 6.864, 24.106], [9.13, 3.506, 16.972], [5.085, 7.767, 17.181], [5.591, 8.014, 24.534], [5.733, 8.465, 19.155], [5.586, 0.324, 24.467], [4.996, 8.583, 15.466], [7.349, 0.357, 22.524], [2.092, 4.202, 23.003], [9.198, 4.438, 20.768], [2.083, 4.362, 20.657], [9.058, 9.72, 20.865], [7.334, 5.89, 20.394], [5.645, 9.718, 20.905], [9.086, 4.2, 23.005], [7.327, 5.611, 22.524], [0.347, 5.832, 20.359], [3.836, 0.414, 20.398], [2.072, 9.723, 20.906], [5.584, 4.204, 23.007], [2.093, 2.766, 24.531], [9.097, 5.98, 15.471], [2.091, 8.017, 24.532], [2.256, 1.703, 20.352], [3.876, 9.392, 19.093], [4.189, 6.677, 14.88], [7.346, 8.335, 22.722], [9.092, 1.721, 20.687], [5.586, 5.572, 24.485], [0.348, 9.716, 19.02], [3.829, 0.355, 22.519], [7.353, 4.509, 18.931], [5.592, 9.446, 23.003], [5.584, 2.764, 24.531], [2.071, 6.948, 20.76], [3.842, 8.331, 22.714], [0.298, 7.198, 18.862], [3.836, 1.615, 24.1], [2.012, 3.036, 18.824], [3.838, 3.079, 22.706], [5.875, 5.12, 16.44], [7.34, 6.864, 24.108], [0.344, 8.335, 22.712], [0.346, 5.612, 22.519], [7.334, 3.084, 22.712], [0.338, 0.62, 20.418], [0.344, 6.868, 24.102], [2.093, 9.452, 23.005], [3.845, 5.608, 22.522], [9.118, 8.145, 15.394], [3.377, 6.72, 18.686], [5.455, 6.947, 20.47], [7.337, 1.618, 24.102], [9.096, 8.014, 24.534], [3.906, 4.259, 18.557], [5.509, 4.418, 20.789], [7.303, 9.738, 18.945], [8.787, 9.875, 14.465], [0.284, 2.011, 18.887], [1.771, 9.081, 15.764], [2.454, 5.259, 15.867], [7.382, 7.233, 18.879], [1.208, 0.035, 15.842], [9.056, 8.624, 17.154], [0.508, 4.598, 18.553], [9.078, 3.156, 19.092], [4.978, 10.427, 16.43], [7.125, 5.664, 15.021], [7.46, 1.976, 18.835], [4.379, 1.33, 16.763], [9.102, 6.951, 20.684], [3.05, 9.089, 14.888], [4.099, 5.846, 17.04], [2.169, 8.552, 17.115], [1.457, 2.961, 16.719], [1.984, 8.386, 19.228], [5.817, 3.21, 18.937], [7.465, 1.172, 13.038], [6.925, 7.69, 15.132], [3.47, 1.388, 18.042], [1.598, 1.785, 15.011]]}, "structure_after_r2SCAN": {"cell_angstrom": [10.5, 10.5, 30.0], "elements": "Si Si O O O Si O Si Si O O Si O O Si O O O O O O Si O O Si Si Si Si O O O Si O O O O Si O Si O O O O O Si O O O Si O O Si O Si O O Si O O O Si O Si O O O O O Si O Si O O O O Hf O Hf O Hf O O Hf O Hf Hf O O Hf O O O Hf O Hf O Hf O O O Hf O Hf O Hf Hf O Hf O O O O O O O O O O O O Hf O O O O Hf Hf O O Hf O O O Hf Hf Hf O Hf O O Hf O O O O O O P O O O O O Zr O Zr O P O O Zr O O Zr Zr O O O Zr", "tags": "0110110001000111101101101011110110011101111111001001001110100000110001002121111122221222211212122111112211122121112121212212121212222122211122111111111111111111111111111", "positions_angstrom": [[5.265, 9.789, 6.522], [7.536, 5.776, 9.552], [1.56, 6.049, 13.482], [4.364, 3.748, 6.927], [8.639, 5.339, 10.677], [2.808, 5.396, 14.233], [2.082, 4.79, 7.577], [4.171, 7.804, 8.535], [0.012, 1.104, 7.249], [3.928, 9.905, 12.139], [4.382, 6.175, 8.254], [0.307, 8.926, 6.257], [2.952, 1.602, 7.732], [9.881, 1.452, 13.527], [9.092, 8.526, 11.601], [8.301, 3.505, 13.357], [6.49, 6.742, 10.34], [5.263, 8.869, 7.899], [10.262, 3.507, 11.668], [9.24, 10.107, 11.844], [6.665, 4.502, 9.047], [3.793, 8.398, 11.625], [1.806, 2.939, 9.458], [0.81, 10.486, 6.36], [8.761, 0.276, 13.247], [8.231, 9.89, 6.494], [1.082, 6.895, 12.213], [6.464, 7.0, 11.952], [3.318, 4.193, 13.249], [1.915, 1.062, 12.887], [0.596, 0.721, 8.747], [7.091, 2.615, 12.633], [0.427, 3.517, 14.308], [3.448, 6.298, 5.886], [4.139, 8.991, 5.596], [6.694, 5.673, 12.79], [3.088, 0.758, 11.861], [6.981, 2.734, 11.017], [2.056, 1.378, 9.065], [2.284, 7.882, 11.835], [9.355, 8.218, 10.059], [5.504, 1.916, 16.642], [7.638, 8.106, 12.161], [5.793, 3.28, 13.341], [10.151, 4.763, 10.623], [4.146, 1.958, 11.957], [1.498, 8.148, 5.466], [10.365, 4.466, 9.054], [9.891, 3.06, 13.18], [6.758, 9.815, 5.835], [2.825, 8.132, 7.677], [5.912, 3.412, 9.971], [8.307, 6.558, 8.346], [2.994, 7.885, 6.069], [4.065, 8.167, 10.067], [2.68, 0.579, 10.291], [4.454, 3.46, 12.397], [8.932, 0.849, 6.886], [10.171, 7.669, 12.476], [9.318, 9.075, 5.568], [3.603, 5.219, 7.147], [0.397, 2.699, 7.138], [4.455, 2.186, 7.533], [5.073, 0.924, 6.696], [4.821, 4.15, 10.955], [0.77, 5.857, 11.014], [5.297, 2.321, 8.932], [10.45, 8.149, 7.676], [1.056, 3.74, 8.247], [5.023, 7.662, 12.429], [9.045, 8.014, 8.505], [8.076, 9.159, 7.927], [2.044, 4.905, 24.156], [3.537, 1.389, 15.173], [9.04, 4.905, 24.153], [9.044, 7.834, 18.88], [5.395, 1.064, 19.963], [3.732, 5.059, 20.094], [0.564, 8.012, 14.888], [7.314, -0.016, 20.085], [9.033, 2.096, 24.212], [2.039, -0.345, 24.162], [0.291, 0.947, 23.79], [0.295, -0.307, 22.207], [0.076, 4.251, 16.323], [9.047, 8.784, 22.693], [9.045, -0.344, 24.164], [0.29, 2.42, 22.404], [3.792, 6.195, 23.789], [9.145, 3.112, 16.682], [5.085, 7.317, 16.863], [5.542, 7.345, 24.216], [5.656, 7.835, 18.88], [5.538, -0.345, 24.149], [4.976, 8.166, 15.167], [7.3, -0.312, 22.206], [2.043, 3.533, 22.685], [9.132, 3.803, 20.456], [2.077, 3.726, 20.376], [9.0, 9.088, 20.548], [7.293, 5.254, 20.09], [5.583, 9.072, 20.601], [9.037, 3.53, 22.687], [7.278, 4.941, 22.206], [0.289, 5.241, 20.076], [3.8, -0.204, 20.121], [2.033, 9.082, 20.589], [5.535, 3.535, 22.689], [2.044, 2.097, 24.213], [9.102, 5.674, 15.254], [2.042, 7.347, 24.214], [2.222, 1.068, 20.026], [3.829, 8.864, 18.754], [4.116, 6.277, 14.664], [7.296, 7.666, 22.404], [9.053, 1.09, 20.347], [5.537, 4.903, 24.167], [0.305, 9.11, 18.719], [3.78, -0.314, 22.201], [7.286, 3.89, 18.618], [5.543, 8.776, 22.685], [5.535, 2.095, 24.213], [2.019, 6.324, 20.41], [3.793, 7.662, 22.396], [0.244, 6.58, 18.491], [3.787, 0.946, 23.782], [1.988, 2.482, 18.57], [3.789, 2.409, 22.388], [5.904, 4.732, 16.11], [7.291, 6.194, 23.79], [0.295, 7.666, 22.394], [0.296, 4.942, 22.202], [7.285, 2.415, 22.394], [0.306, 0.016, 20.098], [0.295, 6.199, 23.784], [2.044, 8.783, 22.687], [3.796, 4.938, 22.205], [9.027, 7.85, 15.123], [3.48, 6.254, 18.433], [5.438, 6.31, 20.216], [7.288, 0.949, 23.785], [9.047, 7.345, 24.216], [3.89, 3.762, 18.26], [5.464, 3.772, 20.483], [7.214, 9.119, 18.646], [8.679, 9.703, 14.391], [0.266, 1.432, 18.565], [1.756, 8.729, 15.51], [2.343, 4.955, 15.729], [7.33, 6.615, 18.582], [1.301, -0.288, 15.679], [8.992, 8.187, 16.898], [0.464, 4.024, 18.369], [9.032, 2.544, 18.768], [4.94, 10.028, 16.045], [7.167, 5.265, 14.731], [7.413, 1.362, 18.512], [4.375, 0.934, 16.397], [9.061, 6.331, 20.377], [2.999, 8.691, 14.595], [4.133, 5.383, 16.77], [2.144, 8.061, 16.806], [1.459, 2.636, 16.497], [1.946, 7.801, 18.904], [5.762, 2.587, 18.653], [7.363, 1.082, 13.012], [6.908, 7.327, 14.848], [3.492, 0.971, 17.688], [1.544, 1.497, 14.854]]}, "run_times": ["melt and quench of 2 cells with the learned potential PET-MAD, 64 runs (169 atoms): 2,249 to 5,240 s each on 4 vCPUs (AMD EPYC, Intel Xeon).", "r²SCAN relaxation, 126 runs (169 atoms): 118 to 813 s each on 16 vCPUs (AMD EPYC, Intel Xeon).", "HSE06 single point, 3 runs (169 atoms): 500 to 731 s each on 16 vCPUs (AMD EPYC)."]}